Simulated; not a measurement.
{"series": "The residual resistivity of TiN (rock salt) with Si on sites of Ti", "what_changes": "their number", "about": "These values are gathered from the members' own records, and the series may have further members that aren't given here. A pair of members is compared in the methods that have both. The methods disagree on it if two put it in opposite orders, each by more than any stated margin, and it's otherwise too close to tell if one is within that margin. Signs are counted likewise. A percentage is null where the mean size is within the margin. Agreement between methods doesn't show that they're right.", "quantities": [{"quantity": "the residual resistivity, in µΩ·cm", "methods_and_checks": ["The Kubo–Greenwood formula on plane-wave DFT in VASP, with our own extrapolation from an added scattering rate η to none, in three random supercells of about 200 sites, with their atoms at rest after relaxations by a learned potential and then PBEsol. The cells' scatter leaves a value unsure by several per cent or more, in all the methods alike, so close members' order is unsure. We didn't calculate whether a crystal would hold so much disorder. We compared about 680 of our results with about 3 defects for each 100 sites, in PBEsol, with the dilute limit by another method and program, which they needn't match exactly. In hosts with ample carriers, about 530 defects with no spin gave a median of 0.99 times that limit, with four fifths between 0.78 and 1.22 times, and all between 0.3 and 2.5. Another 70 weak scatterers, whose limit is under 5 µΩ·cm, gave 0.8 to 2.3 times, and 34 that were run with spin 0.2 to 1.9. In semimetals and other hosts with few carriers, 46 gave 0.1 to 3.3 times. That leaves out the cases that we call unresolved and ten whose guests lay in another place, and no larger amount was compared. The functionals share these errors, so their spread is no bound on them. This method narrowly passed its lab check on crystals. r²SCAN (or PBEsol, for three with moments) was off by a factor of 1.32 on average, where our limit for passing is 1.35, against the measured residual resistivities of 21 crystals with 2 to 26% of vacancies or solutes. It gave 0.6 to 1.3 times the measured value, but 3.5 times for one nitride whose perfect crystal is unstable. It put in the right order all ten pairs that differ only in amount, and whose measured values differ by over 20%. None had interstitials or exchanged atoms, and none was of NiAl, TiN, Ru, Mo, Rh or Ir."], "members": [{"member": "2.9 for each 100 of all its sites, which is 6% of its Ti sites", "r²SCAN": 28.2, "PBEsol": 28.5, "LDA": 28.9}, {"member": "5.8 for each 100 of all its sites, which is 12% of its Ti sites", "r²SCAN": 55.8, "PBEsol": 55.8, "LDA": 56.1}, {"member": "12.0 for each 100 of all its sites, which is 24% of its Ti sites", "r²SCAN": 117.0, "PBEsol": 113.0, "LDA": 113.0}], "agreement": {"margin": 2.0, "all methods": {"on_each_member's_sign": {"agree": 3, "disagree": 0}, "on_each_pair's_order": {"agree": 3, "disagree": 0}}, "PBEsol against r²SCAN": {"on_each_member's_sign": {"agree": 3, "disagree": 0}, "on_each_pair's_order": {"agree": 3, "disagree": 0}, "mean_difference": -1.23, "mean_absolute_difference_as_percent_of_the_mean_size": 2.1, "mean_absolute_difference_in_changes_between_members_as_percent_of_their_mean_size": 4.8}, "LDA against r²SCAN": {"on_each_member's_sign": {"agree": 3, "disagree": 0}, "on_each_pair's_order": {"agree": 3, "disagree": 0}, "mean_difference": -1.0, "mean_absolute_difference_as_percent_of_the_mean_size": 2.5, "mean_absolute_difference_in_changes_between_members_as_percent_of_their_mean_size": 5.3}}}]}